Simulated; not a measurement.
{"formula": "La9YSn2", "space_group": "P4/mmm", "property": "electric field gradients and quadrupole couplings", "method": {"name": "r²SCAN", "program": "dft", "known_error": "These runs use the DFT code's usual PAW data, as the ground state did."}, "notes": ["The gradients are for atoms at rest. Vzz is the tensor's principal value of largest size. A coupling is the size of eQVzz/h, for the isotope's tabulated quadrupole moment Q (Stone, IAEA, INDC(NDS)-0833, 2021). A site's number counts its element's sites in the structure's order.", "Spin–orbit coupling is left out, which can move the gradients at and beside Sn. In our tests it moved some heavy elements' by next to nothing, and Bi's in Bi₂Se₃ by over half.", "The gradients are those of the magnetic state, whose order, uneven filling of the orbitals or slight distortion can give a site a gradient or an asymmetry that the structure's symmetry forbids. Where it makes a site's atoms differ, the largest is given. An NQR line leaves out the hyperfine field of that order, which would split it."], "caution": "Some of these results are doubtful; see the notes after them.", "structure": {"cell": {"a": 5.108, "c": 15.56}, "sites": [["La", "1a", 0, 0, 0], ["La", "2e", 0, 0.5, 0.5], ["La", "2g", 0, 0, 0.3404], ["La", "4i", 0, 0.5, 0.1767], ["Y", "1c", 0.5, 0.5, 0], ["Sn", "2h", 0.5, 0.5, 0.3394]], "relaxed_in": "r²SCAN", "starting_structure": "a calculated one from the Alexandria database"}, "values": {"sites": {"La1": {"Vzz_1e21_V_per_m2": 3.8, "asymmetry": 0.0, "Vzz_axis": "along c", "isotope": "139La", "quadrupole_coupling_size_MHz": 18.9, "highest_NQR_line_MHz": 4.05}, "La2": {"Vzz_1e21_V_per_m2": 13.2, "asymmetry": 0.16, "Vzz_axis": "at right angles to c", "isotope": "139La", "quadrupole_coupling_size_MHz": 65.8, "highest_NQR_line_MHz": 14.1}, "La3": {"Vzz_1e21_V_per_m2": 12.3, "asymmetry": 0.0, "Vzz_axis": "along c", "isotope": "139La", "quadrupole_coupling_size_MHz": 61.1, "highest_NQR_line_MHz": 13.1}, "La4": {"Vzz_1e21_V_per_m2": 10.5, "asymmetry": 0.1, "Vzz_axis": "at right angles to c", "isotope": "139La", "quadrupole_coupling_size_MHz": 52.1, "highest_NQR_line_MHz": 11.2}, "Y": {"Vzz_1e21_V_per_m2": -1.88, "asymmetry": 0.0}, "Sn": {"Vzz_1e21_V_per_m2": 2.09, "asymmetry": 0.0}}}, "ground_state": {"method": "r²SCAN", "program": "dft", "energy_above_hull_meV_per_atom": null, "magnetic_order": "antiferromagnetic"}, "notes_on_the_results": {"notes": ["At Y and Sn, a coarser mesh of k-points may change the gradient by up to a quarter, or by 0.04 × 10²¹ V/m² where it is small.", "The remaining notes are on the crystal's structure and ground state.", "DFT often gives a metal weak moments that the real one lacks, so this one's may not be real.", "We don't give the energy above the hull, which is in doubt."]}, "run_times": {"this_property": ["r²SCAN single point with electric field gradients (24 atoms, 243 k-points, spin-polarised): 8.5 min on 16 vCPUs (Intel Xeon).", "r²SCAN single point with electric field gradients on a coarser k-mesh as a check (24 atoms, 147 k-points, spin-polarised): 4.0 min on 16 vCPUs (Intel Xeon).", "Together these used 3.3 vCPU-hours."]}}